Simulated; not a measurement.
{"series": "the reactions of one O vacancy (at O135, a vacancy of O) in a stack of amorphous Al₂O₃ on amorphous In₃GaZn₂O₈, by the reagent", "what_changes": "the reagent", "about": "These values are gathered from the members' own records, and the series may have further members that aren't given here. A pair of members is compared in the methods that have both. The methods disagree on it if two put it in opposite orders, each by more than any stated margin, and it's otherwise too close to tell if one is within that margin. Signs are counted likewise. A percentage is null where the mean size is within the margin. Agreement between methods doesn't show that they're right.", "quantities": [{"quantity": "the barrier from the start, in eV", "methods_and_checks": [{"for": ["H that leaves", "a proton that strips its H"], "about": "Plane-wave PAW DFT, with waves that fade out about a cutoff of 510 eV and end at 561, the one k-point (¼, ¼, ¼) and 0.01 eV of Gaussian smearing. A learned potential proposed each route, and r²SCAN and HSE06 each relaxed its ends and its elastic band, unless a member's note says otherwise. The other hybrids are single points on HSE06's path, and the other functionals on r²SCAN's. Each member has its own lowest route, so the partner atoms can differ, as well as what the series changes. A route has a start and an end. Each is this route's own local minimum, with the reactants or the products side by side, and their lowest form can lie well under it. Against 10 measured activation energies of H₂'s reaction with dangling bonds and of the H's loss, with zero-point terms, HSE06 was 0.35 eV off on average (16% of their size). That missed our marks, but beat predicting no change between like cases. The others' mean misses were: HISS 0.36 eV (17%), r²SCAN 0.39 eV (18%). At the Si and Ge of a channel, its barriers counted from H₂ in the gas were on average 0.33 eV too low (21%), and its energies to free an H atom 0.48 eV too high (18%). Some of the measured barriers count from H₂ dissolved in the oxide, which could move that first error by 0.1 eV (6%) either way. Those are all in Si, SiGe, SiC or SiO₂, and no other material's, passivant's or step's energy was checked."}, {"for": ["H₂"], "about": "Plane-wave PAW DFT, with waves that fade out about a cutoff of 510 eV and end at 561, the one k-point (¼, ¼, ¼) and 0.01 eV of Gaussian smearing. A learned potential proposed each route, and r²SCAN and HSE06 each relaxed its ends and its elastic band, unless a member's note says otherwise. The other hybrids are single points on HSE06's path, and the other functionals on r²SCAN's. Each member has its own lowest route, so the partner atoms can differ, as well as what the series changes. A route has a start and an end. Each is this route's own local minimum, with the reactants or the products side by side, and their lowest form can lie well under it. A site alone was relaxed once from the clean stack's structure, with no search for lower forms. Against 10 measured activation energies of H₂'s reaction with dangling bonds and of the H's loss, with zero-point terms, HSE06 was 0.35 eV off on average (16% of their size). That missed our marks, but beat predicting no change between like cases. The others' mean misses were: HISS 0.36 eV (17%), r²SCAN 0.39 eV (18%). At the Si and Ge of a channel, its barriers counted from H₂ in the gas were on average 0.33 eV too low (21%), and its energies to free an H atom 0.48 eV too high (18%). Some of the measured barriers count from H₂ dissolved in the oxide, which could move that first error by 0.1 eV (6%) either way. Those are all in Si, SiGe, SiC or SiO₂, and no other material's, passivant's or step's energy was checked."}], "members": [{"member": "H that leaves", "note": "The step is H in the O vacancy → the vacancy + H on a nearby anion, in a cell of charge +1. In r²SCAN another route's end, with the products placed otherwise, lies 0.21 eV under this one's, so the barrier from there is that much higher.", "HSE06": 1.57, "HISS": 1.85, "r²SCAN": 1.51}, {"member": "H₂", "note": "The step is the O vacancy + H₂ → 2 H on its cations. In HSE06 the program warned that an end may lie above its minimum, which would make the barrier from it too low. In HSE06 the path dips at least 0.15 eV under its end on that side of the top, so the barrier from that dip is higher. In r²SCAN the path passes a well of at least 0.31 eV, so it is more than one step, and only one of its tops was climbed. In r²SCAN another route's end, with the products placed otherwise, lies 0.56 eV under this one's, so the barrier from there is that much higher. The two paths differ in whether In26–O198, In35–O65, O89–Al143, Ga16–O198 and Zn49–O88 change, so some of the functionals' spread may come from that.", "HSE06": 0.61, "HISS": 0.69, "r²SCAN": 0.45, "RPBE": 0.52}, {"member": "a proton that strips its H", "note": "The step is H in the O vacancy + H on a nearby anion → the vacancy + H₂, in a cell of charge +2. In HSE06 the end lies under 0.03 eV below the top, and so is hardly a minimum. In r²SCAN the end reacted as it relaxed, so it was relaxed again with Al181–H271, Ga5–H271 and In32–H271 held apart, at about a learned potential's distance. It is no minimum, and energies that count from it depend on that distance. In r²SCAN the program warned that the band's barrier is doubtful. In r²SCAN no point of the path is higher than its end, which stands for the top. In r²SCAN another route's start, with the reactants placed otherwise, lies 0.19 eV under this one's, so the barrier from there is that much higher. The two paths differ in whether In32–H271 and O73–Al181 change, so some of the functionals' spread may come from that.", "HSE06": 1.16, "HISS": 1.3, "r²SCAN": 1.03}], "agreement": {"margin": 0.05, "all methods": {"on_each_member's_sign": {"agree": 3, "disagree": 0}, "on_each_pair's_order": {"agree": 3, "disagree": 0}}, "HISS against HSE06": {"on_each_member's_sign": {"agree": 3, "disagree": 0}, "on_each_pair's_order": {"agree": 3, "disagree": 0}, "mean_difference": 0.167, "mean_absolute_difference_as_percent_of_the_mean_size": 15.0, "mean_absolute_difference_in_changes_between_members_as_percent_of_their_mean_size": 20.8}, "r²SCAN against HSE06": {"on_each_member's_sign": {"agree": 3, "disagree": 0}, "on_each_pair's_order": {"agree": 3, "disagree": 0}, "mean_difference": -0.117, "mean_absolute_difference_as_percent_of_the_mean_size": 10.5, "mean_absolute_difference_in_changes_between_members_as_percent_of_their_mean_size": 10.4}}}, {"quantity": "the reverse barrier, in eV", "methods_and_checks": [{"for": ["H that leaves", "a proton that strips its H"], "about": "Plane-wave PAW DFT, with waves that fade out about a cutoff of 510 eV and end at 561, the one k-point (¼, ¼, ¼) and 0.01 eV of Gaussian smearing. A learned potential proposed each route, and r²SCAN and HSE06 each relaxed its ends and its elastic band, unless a member's note says otherwise. The other hybrids are single points on HSE06's path, and the other functionals on r²SCAN's. Each member has its own lowest route, so the partner atoms can differ, as well as what the series changes. A route has a start and an end. Each is this route's own local minimum, with the reactants or the products side by side, and their lowest form can lie well under it. Against 10 measured activation energies of H₂'s reaction with dangling bonds and of the H's loss, with zero-point terms, HSE06 was 0.35 eV off on average (16% of their size). That missed our marks, but beat predicting no change between like cases. The others' mean misses were: HISS 0.36 eV (17%), r²SCAN 0.39 eV (18%). At the Si and Ge of a channel, its barriers counted from H₂ in the gas were on average 0.33 eV too low (21%), and its energies to free an H atom 0.48 eV too high (18%). Some of the measured barriers count from H₂ dissolved in the oxide, which could move that first error by 0.1 eV (6%) either way. Those are all in Si, SiGe, SiC or SiO₂, and no other material's, passivant's or step's energy was checked."}, {"for": ["H₂"], "about": "Plane-wave PAW DFT, with waves that fade out about a cutoff of 510 eV and end at 561, the one k-point (¼, ¼, ¼) and 0.01 eV of Gaussian smearing. A learned potential proposed each route, and r²SCAN and HSE06 each relaxed its ends and its elastic band, unless a member's note says otherwise. The other hybrids are single points on HSE06's path, and the other functionals on r²SCAN's. Each member has its own lowest route, so the partner atoms can differ, as well as what the series changes. A route has a start and an end. Each is this route's own local minimum, with the reactants or the products side by side, and their lowest form can lie well under it. A site alone was relaxed once from the clean stack's structure, with no search for lower forms. Against 10 measured activation energies of H₂'s reaction with dangling bonds and of the H's loss, with zero-point terms, HSE06 was 0.35 eV off on average (16% of their size). That missed our marks, but beat predicting no change between like cases. The others' mean misses were: HISS 0.36 eV (17%), r²SCAN 0.39 eV (18%). At the Si and Ge of a channel, its barriers counted from H₂ in the gas were on average 0.33 eV too low (21%), and its energies to free an H atom 0.48 eV too high (18%). Some of the measured barriers count from H₂ dissolved in the oxide, which could move that first error by 0.1 eV (6%) either way. Those are all in Si, SiGe, SiC or SiO₂, and no other material's, passivant's or step's energy was checked."}], "members": [{"member": "H that leaves", "note": "The step is H in the O vacancy → the vacancy + H on a nearby anion, in a cell of charge +1. In r²SCAN another route's end, with the products placed otherwise, lies 0.21 eV under this one's, so the barrier from there is that much higher.", "HSE06": 0.74, "HISS": 0.87, "r²SCAN": 0.51}, {"member": "H₂", "note": "The step is the O vacancy + H₂ → 2 H on its cations. In HSE06 the program warned that an end may lie above its minimum, which would make the barrier from it too low. In HSE06 the path dips at least 0.15 eV under its end on that side of the top, so the barrier from that dip is higher. In r²SCAN the path passes a well of at least 0.31 eV, so it is more than one step, and only one of its tops was climbed. In r²SCAN another route's end, with the products placed otherwise, lies 0.56 eV under this one's, so the barrier from there is that much higher. The two paths differ in whether In26–O198, In35–O65, O89–Al143, Ga16–O198 and Zn49–O88 change, so some of the functionals' spread may come from that.", "HSE06": 1.07, "HISS": 1.28, "r²SCAN": 0.91, "RPBE": 0.78}, {"member": "a proton that strips its H", "note": "The step is H in the O vacancy + H on a nearby anion → the vacancy + H₂, in a cell of charge +2. In HSE06 the end lies under 0.03 eV below the top, and so is hardly a minimum. In r²SCAN the end reacted as it relaxed, so it was relaxed again with Al181–H271, Ga5–H271 and In32–H271 held apart, at about a learned potential's distance. It is no minimum, and energies that count from it depend on that distance. In r²SCAN the program warned that the band's barrier is doubtful. In r²SCAN no point of the path is higher than its end, which stands for the top. In r²SCAN another route's start, with the reactants placed otherwise, lies 0.19 eV under this one's, so the barrier from there is that much higher. The two paths differ in whether In32–H271 and O73–Al181 change, so some of the functionals' spread may come from that.", "HSE06": 0.0, "HISS": 0.02, "r²SCAN": 0.0}], "agreement": {"margin": 0.05, "all methods": {"on_each_member's_sign": {"agree": 2, "disagree": 0, "too_close_to_tell": 1}, "on_each_pair's_order": {"agree": 3, "disagree": 0}}, "HISS against HSE06": {"on_each_member's_sign": {"agree": 2, "disagree": 0, "too_close_to_tell": 1}, "on_each_pair's_order": {"agree": 3, "disagree": 0}, "mean_difference": 0.12, "mean_absolute_difference_as_percent_of_the_mean_size": 19.9, "mean_absolute_difference_in_changes_between_members_as_percent_of_their_mean_size": 17.8}, "r²SCAN against HSE06": {"on_each_member's_sign": {"agree": 2, "disagree": 0, "too_close_to_tell": 1}, "on_each_pair's_order": {"agree": 3, "disagree": 0}, "mean_difference": -0.13, "mean_absolute_difference_as_percent_of_the_mean_size": 21.5, "mean_absolute_difference_in_changes_between_members_as_percent_of_their_mean_size": 21.5}}}, {"quantity": "the reaction energy, in eV", "methods_and_checks": [{"for": ["H that leaves", "a proton that strips its H"], "about": "Plane-wave PAW DFT, with waves that fade out about a cutoff of 510 eV and end at 561, the one k-point (¼, ¼, ¼) and 0.01 eV of Gaussian smearing. A learned potential proposed each route, and r²SCAN and HSE06 each relaxed its ends and its elastic band, unless a member's note says otherwise. The other hybrids are single points on HSE06's path, and the other functionals on r²SCAN's. Each member has its own lowest route, so the partner atoms can differ, as well as what the series changes. A route has a start and an end. Each is this route's own local minimum, with the reactants or the products side by side, and their lowest form can lie well under it. Against 10 measured activation energies of H₂'s reaction with dangling bonds and of the H's loss, with zero-point terms, HSE06 was 0.35 eV off on average (16% of their size). That missed our marks, but beat predicting no change between like cases. The others' mean misses were: HISS 0.36 eV (17%), r²SCAN 0.39 eV (18%). At the Si and Ge of a channel, its barriers counted from H₂ in the gas were on average 0.33 eV too low (21%), and its energies to free an H atom 0.48 eV too high (18%). Some of the measured barriers count from H₂ dissolved in the oxide, which could move that first error by 0.1 eV (6%) either way. Those are all in Si, SiGe, SiC or SiO₂, and no other material's, passivant's or step's energy was checked."}, {"for": ["H₂"], "about": "Plane-wave PAW DFT, with waves that fade out about a cutoff of 510 eV and end at 561, the one k-point (¼, ¼, ¼) and 0.01 eV of Gaussian smearing. A learned potential proposed each route, and r²SCAN and HSE06 each relaxed its ends and its elastic band, unless a member's note says otherwise. The other hybrids are single points on HSE06's path, and the other functionals on r²SCAN's. Each member has its own lowest route, so the partner atoms can differ, as well as what the series changes. A route has a start and an end. Each is this route's own local minimum, with the reactants or the products side by side, and their lowest form can lie well under it. A site alone was relaxed once from the clean stack's structure, with no search for lower forms. Against 10 measured activation energies of H₂'s reaction with dangling bonds and of the H's loss, with zero-point terms, HSE06 was 0.35 eV off on average (16% of their size). That missed our marks, but beat predicting no change between like cases. The others' mean misses were: HISS 0.36 eV (17%), r²SCAN 0.39 eV (18%). At the Si and Ge of a channel, its barriers counted from H₂ in the gas were on average 0.33 eV too low (21%), and its energies to free an H atom 0.48 eV too high (18%). Some of the measured barriers count from H₂ dissolved in the oxide, which could move that first error by 0.1 eV (6%) either way. Those are all in Si, SiGe, SiC or SiO₂, and no other material's, passivant's or step's energy was checked."}], "members": [{"member": "H that leaves", "note": "The step is H in the O vacancy → the vacancy + H on a nearby anion, in a cell of charge +1. In r²SCAN another route's end, with the products placed otherwise, lies 0.21 eV under this one's, so the barrier from there is that much higher.", "HSE06": 0.83, "HISS": 0.98, "r²SCAN": 1.0}, {"member": "H₂", "note": "The step is the O vacancy + H₂ → 2 H on its cations. In HSE06 the program warned that an end may lie above its minimum, which would make the barrier from it too low. In HSE06 the path dips at least 0.15 eV under its end on that side of the top, so the barrier from that dip is higher. In r²SCAN the path passes a well of at least 0.31 eV, so it is more than one step, and only one of its tops was climbed. In r²SCAN another route's end, with the products placed otherwise, lies 0.56 eV under this one's, so the barrier from there is that much higher. The two paths differ in whether In26–O198, In35–O65, O89–Al143, Ga16–O198 and Zn49–O88 change, so some of the functionals' spread may come from that.", "HSE06": -0.46, "HISS": -0.59, "r²SCAN": -0.46, "r²SCAN+rVV10": -0.45, "RPBE": -0.25}, {"member": "a proton that strips its H", "note": "The step is H in the O vacancy + H on a nearby anion → the vacancy + H₂, in a cell of charge +2. In HSE06 the end lies under 0.03 eV below the top, and so is hardly a minimum. In r²SCAN the end reacted as it relaxed, so it was relaxed again with Al181–H271, Ga5–H271 and In32–H271 held apart, at about a learned potential's distance. It is no minimum, and energies that count from it depend on that distance. In r²SCAN the program warned that the band's barrier is doubtful. In r²SCAN no point of the path is higher than its end, which stands for the top. In r²SCAN another route's start, with the reactants placed otherwise, lies 0.19 eV under this one's, so the barrier from there is that much higher. The two paths differ in whether In32–H271 and O73–Al181 change, so some of the functionals' spread may come from that.", "HSE06": 1.15, "HISS": 1.28, "r²SCAN": 1.03}], "agreement": {"margin": 0.05, "all methods": {"on_each_member's_sign": {"agree": 3, "disagree": 0}, "on_each_pair's_order": {"agree": 2, "disagree": 0, "too_close_to_tell": 1}}, "HISS against HSE06": {"on_each_member's_sign": {"agree": 3, "disagree": 0}, "on_each_pair's_order": {"agree": 3, "disagree": 0}, "mean_difference": 0.05, "mean_absolute_difference_as_percent_of_the_mean_size": 16.8, "mean_absolute_difference_in_changes_between_members_as_percent_of_their_mean_size": 17.4}, "r²SCAN against HSE06": {"on_each_member's_sign": {"agree": 3, "disagree": 0}, "on_each_pair's_order": {"agree": 2, "disagree": 0, "too_close_to_tell": 1}, "mean_difference": 0.0167, "mean_absolute_difference_as_percent_of_the_mean_size": 11.9, "mean_absolute_difference_in_changes_between_members_as_percent_of_their_mean_size": 18.0}}}]}